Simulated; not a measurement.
{"formula": "NbV4Mn5", "space_group": "P4/mmm", "property": "electric field gradients and quadrupole couplings", "method": {"name": "r²SCAN", "program": "dft", "known_error": "In our tests on 74 crystals, none a known magnet or with a U, 83 quadrupole couplings lay typically 10% from the measured ones, but small ones can be far off, and in four salts with nearly degenerate d orbitals Fe's Mössbauer splittings were mostly 1.6 to 3 times too large."}, "notes": ["The gradients are for atoms at rest. Vzz is the tensor's principal value of largest size. A coupling is the size of eQVzz/h, for the isotope's tabulated quadrupole moment Q (Stone, IAEA, INDC(NDS)-0833, 2021). A site's number counts its element's sites in the structure's order.", "The gradients are those of the magnetic state, whose order, uneven filling of the orbitals or slight distortion can give a site a gradient or an asymmetry that the structure's symmetry forbids. Where it makes a site's atoms differ, the largest is given. An NQR line leaves out the hyperfine field of that order, which would split it.", "The remaining notes are on the crystal's structure and ground state.", "r²SCAN can give a metal moments that are too large, or that the real one lacks, and can choose the wrong order.", "r²SCAN's large moments on V made several metals' volumes over 5% too large in our tests."], "structure": {"cell": {"a": 2.957, "c": 15.725}, "sites": [["Nb", "1a", 0, 0, 0], ["V", "2g", 0, 0, 0.213], ["V", "2g", 0, 0, 0.4046], ["Mn", "1d", 0.5, 0.5, 0.5], ["Mn", "2h", 0.5, 0.5, 0.1213], ["Mn", "2h", 0.5, 0.5, 0.3099]], "relaxed_in": "r²SCAN", "starting_structure": "a calculated one from the Alexandria database"}, "values": {"sites": {"Nb": {"Vzz_1e21_V_per_m2": -3.81, "asymmetry": 0.0, "Vzz_axis": "along c", "isotope": "93Nb", "quadrupole_coupling_size_MHz": 29.5, "highest_NQR_line_MHz": 4.91}, "V1": {"Vzz_1e21_V_per_m2": 0.73, "asymmetry": 0.0, "isotope": "51V", "quadrupole_coupling_size_MHz": 0.922, "highest_NQR_line_MHz": 0.198}, "V2": {"Vzz_1e21_V_per_m2": 0.06, "asymmetry": 0.0, "isotope": "51V", "quadrupole_coupling_size_MHz": 0.081, "highest_NQR_line_MHz": 0.017}, "Mn1": {"Vzz_1e21_V_per_m2": -0.29, "asymmetry": 0.0, "isotope": "55Mn", "quadrupole_coupling_size_MHz": 2.33, "highest_NQR_line_MHz": 0.699}, "Mn2": {"Vzz_1e21_V_per_m2": -1.89, "asymmetry": 0.0, "isotope": "55Mn", "quadrupole_coupling_size_MHz": 15.1, "highest_NQR_line_MHz": 4.52}, "Mn3": {"Vzz_1e21_V_per_m2": -0.33, "asymmetry": 0.0, "isotope": "55Mn", "quadrupole_coupling_size_MHz": 2.65, "highest_NQR_line_MHz": 0.795}}}, "ground_state": {"method": "r²SCAN", "program": "dft", "energy_above_hull_meV_per_atom": 8, "magnetic_order": "antiferromagnetic"}, "notes_on_the_results": {"notes": ["By Löwdin's projections, Nb's d orbitals hold 4.53 electrons, and dxy + dx²−y² − (dxz + dyz)/2 − dz² is −0.08, with z along the axis of Vzz. These counts move charge from anions to cations, so they compare only between sites with like neighbours, and to about 0.03 electron. A positive imbalance makes Vzz more positive, but uneven p orbitals, which aren't counted, often outweigh it.", "At V1, V2, Mn1, Mn2 and Mn3, a coarser mesh of k-points may change the gradient by up to a quarter, or by 0.04 × 10²¹ V/m² where it is small."]}, "run_times": {"this_property": ["r²SCAN single point with electric field gradients, 2 runs (20 atoms, spin-polarised): 45 s (324 k-points) and 62 s (676 k-points) on 16 vCPUs (AMD EPYC).", "r²SCAN single point (20 atoms, 338 k-points, spin-polarised): 60 s on 16 vCPUs (AMD EPYC).", "Together these used 45 vCPU-minutes."]}}